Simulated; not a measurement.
{"material": "amorphous Si₀.₈Hf₀.₂O₁.₇₁N₀.₁₉ on GaN", "family": "amorphous insulators on GaN and silicon carbide", "design": {"channel": "GaN", "host": "Si", "guest": "Hf", "share": 0.2, "nitrogen": 0.1}, "what": "one periodic stack of amorphous Si₀.₈Hf₀.₂O₁.₇₁N₀.₁₉ and GaN(0001), with two interfaces", "formula": "Ga120Hf8H18N128O77Si32", "method": "Quenched from the melt with the learned potential PET-MAD, and partly relaxed in r²SCAN with the channel's inner planes held. The barriers use this stack's line-up, HSE06 edges for the channel, and dielectric-dependent PBE0 edges for the vibrating glass. The channel is two mirrored halves, whose backs are capped with hydrogen and face each other across a gap.", "check_against_measurements": {"summary": "Barriers for holes were compared with 18 photoemission values from three groups, mostly of simple oxides on GaN. A change of insulator within one group's values was 0.63 eV off, against 1.03 eV for predicting no change, but among the metal oxides alone it was hardly better than predicting no change. Barriers for electrons failed the same check (1.6 eV off, no better than no change), and oxynitrides, the interface's own dipole and the other properties are unchecked.", "properties": {"barrier for holes": {"bar": "missed, with an error in a change of 0.63 eV, where 0.5 was allowed and predicting no change gives 1.03", "least_change_taken_as_resolved": "0.65 eV"}}, "failed": {"barrier for electrons": "an error in a change of 1.63 eV, against a bar of 0.50 and 1.60 for predicting no change"}}, "known_limit": "Against 12 measured cases on GaN and SiC, ten of this method's conduction edges were within about 0.8 eV, as often high as low. MgO's was about 3 eV too low, and that of an oxide of Al and Ti 1.5 eV too high. So a change in the barrier for electrons between insulators was no better than predicting none.", "caveats": ["By our own rule, a cell is partly crystallised if its cations' strongest Bragg peak is over half a perfect crystal's. Glassy ones have 0.15 to 0.4 of it, and some lie between.", "The hybrid's gaps of these glasses can miss those of real films by about 2 eV either way. Silica's is 9.9 eV against a measured 8.9 (Afanas'ev and Stesmans, 2000), and MgO's barriers on GaN are 2.3 eV for holes and 0.1 for electrons, against a measured 1.2 and 2.8 (Supardan and colleagues, 2019)."], "against_photoemission": "This very pair wasn't compared. In the check's SiO₂ on GaN, the barrier for holes is within 0.1 eV of the median of 2 series of measurements (whose values span 1.2 eV). Nitrogen moves the valence edge, and this design may miss by another amount.", "quench_ps": 13.8, "partly_crystallised": false, "strongest_bragg_peak_of_the_cations": 0.179, "barriers_ev": {"electrons": 2.969, "holes": 1.437}, "r2scan_gap_at_one_k_point_ev": 1.672, "largest_force_left_ev_angstrom": 0.115, "structure_from_learned_potential": {"lattice_angstrom": [[9.567, 5.524, 0.0], [-9.567, 5.524, 0.0], [0.0, 0.0, 46.012]], "sites_fractional": [["Ga", 0.9999, 0.5128, 0.6107], ["Ga", 0.1701, 0.8342, 0.6059], ["Ga", 0.9928, 0.9789, 0.6101], ["Ga", 0.1532, 0.3156, 0.6101], ["Ga", 0.3345, 0.6622, 0.6092], ["Ga", 0.3313, 0.161, 0.6094], ["Ga", 0.4957, 0.4948, 0.6112], ["Ga", 0.6701, 0.8285, 0.6096], ["Ga", 0.4997, 0.9977, 0.6083], ["Ga", 0.6664, 0.3316, 0.6113], ["Ga", 0.8442, 0.6832, 0.6107], ["Ga", 0.8329, 0.1735, 0.6081], ["N", 0.1721, 0.666, 0.5954], ["N", 0.3389, 0.0035, 0.5935], ["N", 0.1617, 0.1538, 0.5962], ["N", 0.3249, 0.4864, 0.5971], ["N", 0.5034, 0.831, 0.596], ["N", 0.4983, 0.3307, 0.5979], ["N", 0.6611, 0.659, 0.5962], ["N", 0.8327, 0.0043, 0.597], ["N", 0.6661, 0.167, 0.5955], ["N", 0.828, 0.5031, 0.597], ["N", 0.0075, 0.8288, 0.5911], ["N", 0.0001, 0.3414, 0.5968], ["Ga", 0.1672, 0.6664, 0.5531], ["Ga", 0.3338, 0.0008, 0.5523], ["Ga", 0.166, 0.1641, 0.5536], ["Ga", 0.3324, 0.4978, 0.554], ["Ga", 0.5007, 0.8331, 0.5535], ["Ga", 0.5001, 0.3332, 0.5541], ["Ga", 0.6663, 0.6653, 0.5538], ["Ga", 0.8333, 0.0004, 0.5538], ["Ga", 0.6663, 0.1669, 0.5531], ["Ga", 0.8326, 0.5011, 0.5543], ["Ga", 0.0003, 0.8328, 0.5512], ["Ga", 0.0007, 0.3355, 0.5536], ["N", 0.0, 0.5, 0.5394], ["N", 0.1667, 0.8333, 0.5394], ["N", 0.0, 0.0, 0.5394], ["N", 0.1667, 0.3333, 0.5394], ["N", 0.3333, 0.6667, 0.5394], ["N", 0.3333, 0.1667, 0.5394], ["N", 0.5, 0.5, 0.5394], ["N", 0.6667, 0.8333, 0.5394], ["N", 0.5, 0.0, 0.5394], ["N", 0.6667, 0.3333, 0.5394], ["N", 0.8333, 0.6667, 0.5394], ["N", 0.8333, 0.1667, 0.5394], ["Ga", 0.0, 0.5, 0.4969], ["Ga", 0.1667, 0.8333, 0.4969], ["Ga", 0.0, 0.0, 0.4969], ["Ga", 0.1667, 0.3333, 0.4969], ["Ga", 0.3333, 0.6667, 0.4969], ["Ga", 0.3333, 0.1667, 0.4969], ["Ga", 0.5, 0.5, 0.4969], ["Ga", 0.6667, 0.8333, 0.4969], ["Ga", 0.5, 0.0, 0.4969], ["Ga", 0.6667, 0.3333, 0.4969], ["Ga", 0.8333, 0.6667, 0.4969], ["Ga", 0.8333, 0.1667, 0.4969], ["N", 0.1667, 0.6667, 0.483], ["N", 0.3333, 1.0, 0.483], ["N", 0.1667, 0.1667, 0.483], ["N", 0.3333, 0.5, 0.483], ["N", 0.5, 0.8333, 0.483], ["N", 0.5, 0.3333, 0.483], ["N", 0.6667, 0.6667, 0.483], ["N", 0.8333, 1.0, 0.483], ["N", 0.6667, 0.1667, 0.483], ["N", 0.8333, 0.5, 0.483], ["N", 0.0, 0.8333, 0.483], ["N", 1.0, 0.3333, 0.483], ["Ga", 0.1667, 0.6667, 0.4405], ["Ga", 0.3333, 1.0, 0.4405], ["Ga", 0.1667, 0.1667, 0.4405], ["Ga", 0.3333, 0.5, 0.4405], ["Ga", 0.5, 0.8333, 0.4405], ["Ga", 0.5, 0.3333, 0.4405], ["Ga", 0.6667, 0.6667, 0.4405], ["Ga", 0.8333, 1.0, 0.4405], ["Ga", 0.6667, 0.1667, 0.4405], ["Ga", 0.8333, 0.5, 0.4405], ["Ga", 0.0, 0.8333, 0.4405], ["Ga", 1.0, 0.3333, 0.4405], ["N", 0.0, 0.5, 0.4265], ["N", 0.1667, 0.8333, 0.4265], ["N", 0.0, 0.0, 0.4265], ["N", 0.1667, 0.3333, 0.4265], ["N", 0.3333, 0.6667, 0.4265], ["N", 0.3333, 0.1667, 0.4265], ["N", 0.5, 0.5, 0.4265], ["N", 0.6667, 0.8333, 0.4265], ["N", 0.5, 0.0, 0.4265], ["N", 0.6667, 0.3333, 0.4265], ["N", 0.8333, 0.6667, 0.4265], ["N", 0.8333, 0.1667, 0.4265], ["Ga", 0.0, 0.5, 0.384], ["Ga", 0.1667, 0.8333, 0.384], ["Ga", 0.0, 0.0, 0.384], ["Ga", 0.1667, 0.3333, 0.384], ["Ga", 0.3333, 0.6667, 0.384], ["Ga", 0.3333, 0.1667, 0.384], ["Ga", 0.5, 0.5, 0.384], ["Ga", 0.6667, 0.8333, 0.384], ["Ga", 0.5, 0.0, 0.384], ["Ga", 0.6667, 0.3333, 0.384], ["Ga", 0.8333, 0.6667, 0.384], ["Ga", 0.8333, 0.1667, 0.384], ["N", 0.1667, 0.6667, 0.3701], ["N", 0.3333, 1.0, 0.3701], ["N", 0.1667, 0.1667, 0.3701], ["N", 0.3333, 0.5, 0.3701], ["N", 0.5, 0.8333, 0.3701], ["N", 0.5, 0.3333, 0.3701], ["N", 0.6667, 0.6667, 0.3701], ["N", 0.8333, 1.0, 0.3701], ["N", 0.6667, 0.1667, 0.3701], ["N", 0.8333, 0.5, 0.3701], ["N", 0.0, 0.8333, 0.3701], ["N", 1.0, 0.3333, 0.3701], ["H", 0.3333, 1.0, 0.3479], ["H", 0.1667, 0.1667, 0.3479], ["H", 0.3333, 0.5, 0.3479], ["H", 0.5, 0.8333, 0.3479], ["H", 0.6667, 0.6667, 0.3479], ["H", 0.6667, 0.1667, 0.3479], ["H", 0.8333, 0.5, 0.3479], ["H", 0.0, 0.8333, 0.3479], ["H", 1.0, 0.3333, 0.3479], ["Ga", 0.9983, 0.5102, 0.0005], ["Ga", 0.1611, 0.838, 0.9956], ["Ga", 0.9985, 0.0037, 0.0015], ["Ga", 0.1702, 0.3399, 0.999], ["Ga", 0.335, 0.6717, 0.9985], ["Ga", 0.3256, 0.1682, 0.0], ["Ga", 0.4989, 0.5014, 0.9999], ["Ga", 0.6693, 0.8358, 0.0013], ["Ga", 0.4932, 0.9975, 0.0043], ["Ga", 0.6535, 0.3232, 0.0004], ["Ga", 0.8397, 0.6609, 0.0007], ["Ga", 0.8304, 0.1669, 0.0002], ["N", 0.17, 0.6746, 0.013], ["N", 0.3252, 1.0, 0.0151], ["N", 0.1635, 0.1725, 0.0147], ["N", 0.3367, 0.5063, 0.0142], ["N", 0.5016, 0.8332, 0.0146], ["N", 0.4938, 0.3349, 0.0141], ["N", 0.6704, 0.6654, 0.0123], ["N", 0.8332, 0.0051, 0.0153], ["N", 0.6655, 0.1642, 0.0147], ["N", 0.821, 0.4884, 0.0147], ["N", 0.9968, 0.8334, 0.0137], ["N", 0.9987, 0.3386, 0.0115], ["Ga", 0.1685, 0.6694, 0.0555], ["Ga", 0.3305, 0.9994, 0.0566], ["Ga", 0.1671, 0.168, 0.0565], ["Ga", 0.334, 0.5011, 0.0562], ["Ga", 0.4998, 0.8324, 0.0567], ["Ga", 0.4988, 0.3334, 0.0564], ["Ga", 0.6672, 0.666, 0.056], ["Ga", 0.8338, 0.001, 0.057], ["Ga", 0.6673, 0.1668, 0.0569], ["Ga", 0.8314, 0.4981, 0.0568], ["Ga", 0.0009, 0.8335, 0.0561], ["Ga", 0.0004, 0.3342, 0.0556], ["N", 0.0, 0.5, 0.0704], ["N", 0.1667, 0.8333, 0.0704], ["N", 0.0, 0.0, 0.0704], ["N", 0.1667, 0.3333, 0.0704], ["N", 0.3333, 0.6667, 0.0704], ["N", 0.3333, 0.1667, 0.0704], ["N", 0.5, 0.5, 0.0704], ["N", 0.6667, 0.8333, 0.0704], ["N", 0.5, 0.0, 0.0704], ["N", 0.6667, 0.3333, 0.0704], ["N", 0.8333, 0.6667, 0.0704], ["N", 0.8333, 0.1667, 0.0704], ["Ga", 0.0, 0.5, 0.1129], ["Ga", 0.1667, 0.8333, 0.1129], ["Ga", 0.0, 0.0, 0.1129], ["Ga", 0.1667, 0.3333, 0.1129], ["Ga", 0.3333, 0.6667, 0.1129], ["Ga", 0.3333, 0.1667, 0.1129], ["Ga", 0.5, 0.5, 0.1129], ["Ga", 0.6667, 0.8333, 0.1129], ["Ga", 0.5, 0.0, 0.1129], ["Ga", 0.6667, 0.3333, 0.1129], ["Ga", 0.8333, 0.6667, 0.1129], ["Ga", 0.8333, 0.1667, 0.1129], ["N", 0.1667, 0.6667, 0.1268], ["N", 0.3333, 1.0, 0.1268], ["N", 0.1667, 0.1667, 0.1268], ["N", 0.3333, 0.5, 0.1268], ["N", 0.5, 0.8333, 0.1268], ["N", 0.5, 0.3333, 0.1268], ["N", 0.6667, 0.6667, 0.1268], ["N", 0.8333, 1.0, 0.1268], ["N", 0.6667, 0.1667, 0.1268], ["N", 0.8333, 0.5, 0.1268], ["N", 0.0, 0.8333, 0.1268], ["N", 1.0, 0.3333, 0.1268], ["Ga", 0.1667, 0.6667, 0.1693], ["Ga", 0.3333, 1.0, 0.1693], ["Ga", 0.1667, 0.1667, 0.1693], ["Ga", 0.3333, 0.5, 0.1693], ["Ga", 0.5, 0.8333, 0.1693], ["Ga", 0.5, 0.3333, 0.1693], ["Ga", 0.6667, 0.6667, 0.1693], ["Ga", 0.8333, 1.0, 0.1693], ["Ga", 0.6667, 0.1667, 0.1693], ["Ga", 0.8333, 0.5, 0.1693], ["Ga", 0.0, 0.8333, 0.1693], ["Ga", 1.0, 0.3333, 0.1693], ["N", 0.0, 0.5, 0.1832], ["N", 0.1667, 0.8333, 0.1832], ["N", 0.0, 0.0, 0.1832], ["N", 0.1667, 0.3333, 0.1832], ["N", 0.3333, 0.6667, 0.1832], ["N", 0.3333, 0.1667, 0.1832], ["N", 0.5, 0.5, 0.1832], ["N", 0.6667, 0.8333, 0.1832], ["N", 0.5, 0.0, 0.1832], ["N", 0.6667, 0.3333, 0.1832], ["N", 0.8333, 0.6667, 0.1832], ["N", 0.8333, 0.1667, 0.1832], ["Ga", 0.0, 0.5, 0.2258], ["Ga", 0.1667, 0.8333, 0.2258], ["Ga", 0.0, 0.0, 0.2258], ["Ga", 0.1667, 0.3333, 0.2258], ["Ga", 0.3333, 0.6667, 0.2258], ["Ga", 0.3333, 0.1667, 0.2258], ["Ga", 0.5, 0.5, 0.2258], ["Ga", 0.6667, 0.8333, 0.2258], ["Ga", 0.5, 0.0, 0.2258], ["Ga", 0.6667, 0.3333, 0.2258], ["Ga", 0.8333, 0.6667, 0.2258], ["Ga", 0.8333, 0.1667, 0.2258], ["N", 0.1667, 0.6667, 0.2397], ["N", 0.3333, 1.0, 0.2397], ["N", 0.1667, 0.1667, 0.2397], ["N", 0.3333, 0.5, 0.2397], ["N", 0.5, 0.8333, 0.2397], ["N", 0.5, 0.3333, 0.2397], ["N", 0.6667, 0.6667, 0.2397], ["N", 0.8333, 1.0, 0.2397], ["N", 0.6667, 0.1667, 0.2397], ["N", 0.8333, 0.5, 0.2397], ["N", 0.0, 0.8333, 0.2397], ["N", 1.0, 0.3333, 0.2397], ["H", 0.3333, 1.0, 0.2619], ["H", 0.1667, 0.1667, 0.2619], ["H", 0.3333, 0.5, 0.2619], ["H", 0.5, 0.8333, 0.2619], ["H", 0.6667, 0.6667, 0.2619], ["H", 0.6667, 0.1667, 0.2619], ["H", 0.8333, 0.5, 0.2619], ["H", 0.0, 0.8333, 0.2619], ["H", 1.0, 0.3333, 0.2619], ["O", 0.9038, 0.5495, 0.8164], ["N", 0.0044, 0.0196, 0.9607], ["O", 0.4713, 0.2772, 0.7647], ["N", 0.8842, 0.8335, 0.6375], ["Si", 0.1029, 0.6489, 0.8911], ["O", 0.3503, 0.6007, 0.8581], ["Si", 0.1349, 0.4073, 0.7037], ["Si", 0.7594, 0.2803, 0.6734], ["O", 0.4833, 0.9048, 0.8229], ["O", 0.6746, 0.5195, 0.803], ["O", 0.6747, 0.4086, 0.8559], ["O", 0.0012, 0.2522, 0.698], ["O", 0.1151, 0.5107, 0.8867], ["O", 0.9291, 0.3358, 0.7782], ["Si", 0.8582, 0.9931, 0.8239], ["O", 0.2091, 0.384, 0.9606], ["Si", 0.9979, 0.5693, 0.6807], ["Si", 0.0682, 0.4734, 0.7659], ["O", 0.011, 0.9442, 0.7272], ["O", 0.1162, 0.5228, 0.6854], ["O", 0.241, 0.7729, 0.9049], ["O", 0.7187, 0.1639, 0.6985], ["O", 0.3604, 0.657, 0.6482], ["Si", 0.9192, 0.7751, 0.7184], ["Si", 0.6112, 0.5278, 0.9302], ["O", 0.8489, 0.6927, 0.845], ["O", 0.7544, 0.5562, 0.9484], ["Si", 0.3373, 0.1621, 0.8379], ["Hf", 0.8413, 0.5632, 0.7708], ["Si", 0.8051, 0.1755, 0.7856], ["O", 0.7285, 0.4003, 0.7479], ["O", 0.2101, 0.5526, 0.786], ["O", 0.126, 0.4338, 0.7376], ["Si", 0.3289, 0.9913, 0.6586], ["O", 0.5323, 0.3188, 0.7082], ["O", 0.9814, 0.6297, 0.9715], ["Si", 0.8014, 0.8452, 0.666], ["O", 0.3338, 0.5097, 0.9112], ["O", 0.6339, 0.7783, 0.6539], ["Hf", 0.465, 0.408, 0.7913], ["Si", 0.2081, 0.8198, 0.713], ["O", 0.8232, 0.1321, 0.9567], ["N", 0.9455, 0.9607, 0.7968], ["O", 0.3594, 0.4481, 0.7617], ["O", 0.3838, 0.1796, 0.8704], ["O", 0.1811, 0.3201, 0.8718], ["O", 0.6014, 0.2686, 0.9626], ["O", 0.1705, 0.0522, 0.8327], ["Hf", 0.0434, 0.1369, 0.8881], ["O", 0.2113, 0.9029, 0.742], ["O", 0.7122, 0.8596, 0.9627], ["O", 0.2528, 0.1538, 0.7178], ["O", 0.1849, 0.882, 0.6438], ["Si", 0.1024, 0.9764, 0.8023], ["O", 0.9746, 0.2346, 0.913], ["Hf", 0.3975, 0.851, 0.9317], ["O", 0.8036, 0.7606, 0.6944], ["Si", 0.545, 0.0741, 0.824], ["Si", 0.4592, 0.1392, 0.95], ["N", 0.8251, 0.7189, 0.7508], ["O", 0.341, 0.1515, 0.6531], ["O", 0.1585, 0.8846, 0.956], ["Si", 0.7547, 0.5281, 0.834], ["O", 0.6517, 0.6711, 0.9132], ["O", 0.0757, 0.8158, 0.8068], ["O", 0.6611, 0.163, 0.7981], ["Si", 0.3632, 0.5829, 0.7756], ["O", 0.853, 0.4291, 0.6897], ["O", 0.1316, 0.0506, 0.9113], ["O", 0.2924, 0.7369, 0.7176], ["O", 0.4559, 0.0812, 0.9174], ["N", 0.3168, 0.1539, 0.959], ["N", 0.031, 0.7151, 0.703], ["O", 0.0225, 0.588, 0.7597], ["O", 0.4175, 0.1042, 0.8172], ["O", 0.4579, 0.7193, 0.755], ["O", 0.9912, 0.5895, 0.6462], ["O", 0.8513, 0.2258, 0.6511], ["O", 0.5622, 0.3932, 0.9111], ["Si", 0.6627, 0.0711, 0.7284], ["O", 0.9207, 0.0164, 0.8558], ["Si", 0.9538, 0.1726, 0.6677], ["O", 0.8233, 0.9506, 0.913], ["O", 0.4905, 0.5156, 0.9559], ["Si", 0.9973, 0.7071, 0.8331], ["Hf", 0.577, 0.242, 0.8865], ["O", 0.7379, 0.2405, 0.9085], ["Si", 0.6686, 0.8168, 0.9014], ["N", 0.7674, 0.0608, 0.7558], ["Hf", 0.7884, 0.8789, 0.7688], ["Si", 0.2458, 0.4824, 0.8809], ["Si", 0.8475, 0.9887, 0.9483], ["Si", 0.8573, 0.2552, 0.9294], ["O", 0.8568, 0.0081, 0.6736], ["O", 0.6601, 0.2981, 0.6508], ["O", 0.4689, 0.9973, 0.6472], ["O", 0.6052, 0.1276, 0.8557], ["Si", 0.4467, 0.7581, 0.7213], ["O", 0.3586, 0.3066, 0.8239], ["O", 0.189, 0.0677, 0.7743], ["O", 0.2706, 0.399, 0.6941], ["O", 0.9633, 0.6077, 0.9108], ["O", 0.552, 0.854, 0.9119], ["O", 0.4658, 0.6093, 0.8036], ["Si", 0.1537, 0.0261, 0.9456], ["Hf", 0.5094, 0.7524, 0.8368], ["Si", 0.5718, 0.2784, 0.7397], ["O", 0.903, 0.4005, 0.9482], ["O", 0.5617, 0.1269, 0.7406], ["Si", 0.173, 0.027, 0.7402], ["O", 0.0825, 0.217, 0.6458], ["N", 0.3513, 0.6752, 0.9575], ["Si", 0.4776, 0.6399, 0.6646], ["O", 0.3076, 0.9521, 0.6924], ["O", 0.09, 0.7064, 0.8591], ["O", 0.4602, 0.9959, 0.965], ["O", 0.4756, 0.6605, 0.6994], ["O", 0.4813, 0.4978, 0.6538], ["Hf", 0.3654, 0.289, 0.6878], ["O", 0.704, 0.8632, 0.8102], ["Si", 0.8977, 0.5465, 0.9424], ["O", 0.8656, 0.137, 0.8141], ["O", 0.5723, 0.9133, 0.7158], ["O", 0.6542, 0.8058, 0.8665], ["Si", 0.3364, 0.5215, 0.9461]]}, "structure_after_r2scan": {"lattice_angstrom": [[9.567, 5.524, 0.0], [-9.567, 5.524, 0.0], [0.0, 0.0, 46.012]], "sites_fractional": [["Ga", 0.0001, 0.5126, 0.6107], ["Ga", 0.1698, 0.834, 0.6064], ["Ga", 0.9928, 0.9793, 0.6104], ["Ga", 0.1533, 0.3159, 0.6102], ["Ga", 0.3341, 0.662, 0.6096], ["Ga", 0.3314, 0.1613, 0.6096], ["Ga", 0.4957, 0.4947, 0.6113], ["Ga", 0.6696, 0.8286, 0.6097], ["Ga", 0.4996, 0.9977, 0.6086], ["Ga", 0.6663, 0.3315, 0.6114], ["Ga", 0.8438, 0.6831, 0.6108], ["Ga", 0.8331, 0.1738, 0.608], ["N", 0.1723, 0.6665, 0.5955], ["N", 0.3387, 0.0036, 0.5937], ["N", 0.1621, 0.1542, 0.5963], ["N", 0.3251, 0.4867, 0.5971], ["N", 0.5033, 0.831, 0.5962], ["N", 0.4985, 0.3307, 0.5979], ["N", 0.6611, 0.6595, 0.5963], ["N", 0.8327, 0.0042, 0.5971], ["N", 0.6661, 0.1669, 0.5956], ["N", 0.8282, 0.503, 0.5971], ["N", 0.0076, 0.8292, 0.5913], ["N", 0.0002, 0.3412, 0.5967], ["Ga", 0.1673, 0.6666, 0.5532], ["Ga", 0.3337, 0.0008, 0.5524], ["Ga", 0.166, 0.1641, 0.5537], ["Ga", 0.3323, 0.4979, 0.5541], ["Ga", 0.5006, 0.8332, 0.5536], ["Ga", 0.5001, 0.3333, 0.5542], ["Ga", 0.6662, 0.6653, 0.5538], ["Ga", 0.8333, 0.0004, 0.5538], ["Ga", 0.6662, 0.1668, 0.5532], ["Ga", 0.8324, 0.5012, 0.5543], ["Ga", 0.0006, 0.8328, 0.5513], ["Ga", 0.0008, 0.3356, 0.5536], ["N", 0.0, 0.5, 0.5394], ["N", 0.1667, 0.8333, 0.5394], ["N", 0.0, 0.0, 0.5394], ["N", 0.1667, 0.3333, 0.5394], ["N", 0.3333, 0.6667, 0.5394], ["N", 0.3333, 0.1667, 0.5394], ["N", 0.5, 0.5, 0.5394], ["N", 0.6667, 0.8333, 0.5394], ["N", 0.5, 0.0, 0.5394], ["N", 0.6667, 0.3333, 0.5394], ["N", 0.8333, 0.6667, 0.5394], ["N", 0.8333, 0.1667, 0.5394], ["Ga", 0.0, 0.5, 0.4969], ["Ga", 0.1667, 0.8333, 0.4969], ["Ga", 0.0, 0.0, 0.4969], ["Ga", 0.1667, 0.3333, 0.4969], ["Ga", 0.3333, 0.6667, 0.4969], ["Ga", 0.3333, 0.1667, 0.4969], ["Ga", 0.5, 0.5, 0.4969], ["Ga", 0.6667, 0.8333, 0.4969], ["Ga", 0.5, 0.0, 0.4969], ["Ga", 0.6667, 0.3333, 0.4969], ["Ga", 0.8333, 0.6667, 0.4969], ["Ga", 0.8333, 0.1667, 0.4969], ["N", 0.1667, 0.6667, 0.483], ["N", 0.3333, 1.0, 0.483], ["N", 0.1667, 0.1667, 0.483], ["N", 0.3333, 0.5, 0.483], ["N", 0.5, 0.8333, 0.483], ["N", 0.5, 0.3333, 0.483], ["N", 0.6667, 0.6667, 0.483], ["N", 0.8333, 1.0, 0.483], ["N", 0.6667, 0.1667, 0.483], ["N", 0.8333, 0.5, 0.483], ["N", 0.0, 0.8333, 0.483], ["N", 1.0, 0.3333, 0.483], ["Ga", 0.1667, 0.6667, 0.4405], ["Ga", 0.3333, 1.0, 0.4405], ["Ga", 0.1667, 0.1667, 0.4405], ["Ga", 0.3333, 0.5, 0.4405], ["Ga", 0.5, 0.8333, 0.4405], ["Ga", 0.5, 0.3333, 0.4405], ["Ga", 0.6667, 0.6667, 0.4405], ["Ga", 0.8333, 1.0, 0.4405], ["Ga", 0.6667, 0.1667, 0.4405], ["Ga", 0.8333, 0.5, 0.4405], ["Ga", 0.0, 0.8333, 0.4405], ["Ga", 1.0, 0.3333, 0.4405], ["N", 0.0, 0.5, 0.4265], ["N", 0.1667, 0.8333, 0.4265], ["N", 0.0, 0.0, 0.4265], ["N", 0.1667, 0.3333, 0.4265], ["N", 0.3333, 0.6667, 0.4265], ["N", 0.3333, 0.1667, 0.4265], ["N", 0.5, 0.5, 0.4265], ["N", 0.6667, 0.8333, 0.4265], ["N", 0.5, 0.0, 0.4265], ["N", 0.6667, 0.3333, 0.4265], ["N", 0.8333, 0.6667, 0.4265], ["N", 0.8333, 0.1667, 0.4265], ["Ga", 0.0, 0.5, 0.384], ["Ga", 0.1667, 0.8333, 0.384], ["Ga", 0.0, 0.0, 0.384], ["Ga", 0.1667, 0.3333, 0.384], ["Ga", 0.3333, 0.6667, 0.384], ["Ga", 0.3333, 0.1667, 0.384], ["Ga", 0.5, 0.5, 0.384], ["Ga", 0.6667, 0.8333, 0.384], ["Ga", 0.5, 0.0, 0.384], ["Ga", 0.6667, 0.3333, 0.384], ["Ga", 0.8333, 0.6667, 0.384], ["Ga", 0.8333, 0.1667, 0.384], ["N", 0.1667, 0.6667, 0.3701], ["N", 0.3333, 1.0, 0.3701], ["N", 0.1667, 0.1667, 0.3701], ["N", 0.3333, 0.5, 0.3701], ["N", 0.5, 0.8333, 0.3701], ["N", 0.5, 0.3333, 0.3701], ["N", 0.6667, 0.6667, 0.3701], ["N", 0.8333, 1.0, 0.3701], ["N", 0.6667, 0.1667, 0.3701], ["N", 0.8333, 0.5, 0.3701], ["N", 0.0, 0.8333, 0.3701], ["N", 1.0, 0.3333, 0.3701], ["H", 0.3333, 1.0, 0.3479], ["H", 0.1667, 0.1667, 0.3479], ["H", 0.3333, 0.5, 0.3479], ["H", 0.5, 0.8333, 0.3479], ["H", 0.6667, 0.6667, 0.3479], ["H", 0.6667, 0.1667, 0.3479], ["H", 0.8333, 0.5, 0.3479], ["H", 0.0, 0.8333, 0.3479], ["H", 1.0, 0.3333, 0.3479], ["Ga", 0.0024, 0.5111, 0.0007], ["Ga", 0.1631, 0.8373, 0.9956], ["Ga", 0.0014, 0.004, 0.0012], ["Ga", 0.1736, 0.3403, 0.9989], ["Ga", 0.3381, 0.6717, 0.9985], ["Ga", 0.3287, 0.168, 0.9996], ["Ga", 0.5017, 0.5014, 0.9999], ["Ga", 0.6721, 0.8366, 0.0011], ["Ga", 0.4953, 0.9974, 0.0043], ["Ga", 0.6569, 0.3234, 0.0002], ["Ga", 0.8402, 0.6611, 0.0007], ["Ga", 0.8332, 0.1671, 0.0001], ["N", 0.1737, 0.6754, 0.0133], ["N", 0.3278, 0.0001, 0.015], ["N", 0.1669, 0.1729, 0.0146], ["N", 0.3395, 0.5061, 0.0143], ["N", 0.5046, 0.8339, 0.0146], ["N", 0.497, 0.335, 0.0139], ["N", 0.6719, 0.6659, 0.0124], ["N", 0.8362, 0.0058, 0.0152], ["N", 0.6681, 0.1641, 0.0146], ["N", 0.8242, 0.4895, 0.0145], ["N", 0.9983, 0.8327, 0.0136], ["N", 0.0017, 0.3389, 0.0113], ["Ga", 0.169, 0.6697, 0.0556], ["Ga", 0.3307, 0.9995, 0.0565], ["Ga", 0.1675, 0.1681, 0.0564], ["Ga", 0.3343, 0.5011, 0.0562], ["Ga", 0.5, 0.8325, 0.0567], ["Ga", 0.499, 0.3333, 0.0562], ["Ga", 0.6673, 0.6661, 0.056], ["Ga", 0.8341, 0.0012, 0.0569], ["Ga", 0.6675, 0.1667, 0.0569], ["Ga", 0.8316, 0.4982, 0.0567], ["Ga", 0.0009, 0.8334, 0.056], ["Ga", 0.0008, 0.3342, 0.0555], ["N", 0.0, 0.5, 0.0704], ["N", 0.1667, 0.8333, 0.0704], ["N", 0.0, 0.0, 0.0704], ["N", 0.1667, 0.3333, 0.0704], ["N", 0.3333, 0.6667, 0.0704], ["N", 0.3333, 0.1667, 0.0704], ["N", 0.5, 0.5, 0.0704], ["N", 0.6667, 0.8333, 0.0704], ["N", 0.5, 0.0, 0.0704], ["N", 0.6667, 0.3333, 0.0704], ["N", 0.8333, 0.6667, 0.0704], ["N", 0.8333, 0.1667, 0.0704], ["Ga", 0.0, 0.5, 0.1129], ["Ga", 0.1667, 0.8333, 0.1129], ["Ga", 0.0, 0.0, 0.1129], ["Ga", 0.1667, 0.3333, 0.1129], ["Ga", 0.3333, 0.6667, 0.1129], ["Ga", 0.3333, 0.1667, 0.1129], ["Ga", 0.5, 0.5, 0.1129], ["Ga", 0.6667, 0.8333, 0.1129], ["Ga", 0.5, 0.0, 0.1129], ["Ga", 0.6667, 0.3333, 0.1129], ["Ga", 0.8333, 0.6667, 0.1129], ["Ga", 0.8333, 0.1667, 0.1129], ["N", 0.1667, 0.6667, 0.1268], ["N", 0.3333, 1.0, 0.1268], ["N", 0.1667, 0.1667, 0.1268], ["N", 0.3333, 0.5, 0.1268], ["N", 0.5, 0.8333, 0.1268], ["N", 0.5, 0.3333, 0.1268], ["N", 0.6667, 0.6667, 0.1268], ["N", 0.8333, 1.0, 0.1268], ["N", 0.6667, 0.1667, 0.1268], ["N", 0.8333, 0.5, 0.1268], ["N", 0.0, 0.8333, 0.1268], ["N", 1.0, 0.3333, 0.1268], ["Ga", 0.1667, 0.6667, 0.1693], ["Ga", 0.3333, 1.0, 0.1693], ["Ga", 0.1667, 0.1667, 0.1693], ["Ga", 0.3333, 0.5, 0.1693], ["Ga", 0.5, 0.8333, 0.1693], ["Ga", 0.5, 0.3333, 0.1693], ["Ga", 0.6667, 0.6667, 0.1693], ["Ga", 0.8333, 1.0, 0.1693], ["Ga", 0.6667, 0.1667, 0.1693], ["Ga", 0.8333, 0.5, 0.1693], ["Ga", 0.0, 0.8333, 0.1693], ["Ga", 1.0, 0.3333, 0.1693], ["N", 0.0, 0.5, 0.1832], ["N", 0.1667, 0.8333, 0.1832], ["N", 0.0, 0.0, 0.1832], ["N", 0.1667, 0.3333, 0.1832], ["N", 0.3333, 0.6667, 0.1832], ["N", 0.3333, 0.1667, 0.1832], ["N", 0.5, 0.5, 0.1832], ["N", 0.6667, 0.8333, 0.1832], ["N", 0.5, 0.0, 0.1832], ["N", 0.6667, 0.3333, 0.1832], ["N", 0.8333, 0.6667, 0.1832], ["N", 0.8333, 0.1667, 0.1832], ["Ga", 0.0, 0.5, 0.2258], ["Ga", 0.1667, 0.8333, 0.2258], ["Ga", 0.0, 0.0, 0.2258], ["Ga", 0.1667, 0.3333, 0.2258], ["Ga", 0.3333, 0.6667, 0.2258], ["Ga", 0.3333, 0.1667, 0.2258], ["Ga", 0.5, 0.5, 0.2258], ["Ga", 0.6667, 0.8333, 0.2258], ["Ga", 0.5, 0.0, 0.2258], ["Ga", 0.6667, 0.3333, 0.2258], ["Ga", 0.8333, 0.6667, 0.2258], ["Ga", 0.8333, 0.1667, 0.2258], ["N", 0.1667, 0.6667, 0.2397], ["N", 0.3333, 1.0, 0.2397], ["N", 0.1667, 0.1667, 0.2397], ["N", 0.3333, 0.5, 0.2397], ["N", 0.5, 0.8333, 0.2397], ["N", 0.5, 0.3333, 0.2397], ["N", 0.6667, 0.6667, 0.2397], ["N", 0.8333, 1.0, 0.2397], ["N", 0.6667, 0.1667, 0.2397], ["N", 0.8333, 0.5, 0.2397], ["N", 0.0, 0.8333, 0.2397], ["N", 1.0, 0.3333, 0.2397], ["H", 0.3333, 1.0, 0.2619], ["H", 0.1667, 0.1667, 0.2619], ["H", 0.3333, 0.5, 0.2619], ["H", 0.5, 0.8333, 0.2619], ["H", 0.6667, 0.6667, 0.2619], ["H", 0.6667, 0.1667, 0.2619], ["H", 0.8333, 0.5, 0.2619], ["H", 0.0, 0.8333, 0.2619], ["H", 1.0, 0.3333, 0.2619], ["O", 0.9131, 0.5505, 0.8162], ["N", 0.0091, 0.0228, 0.9605], ["O", 0.4788, 0.2763, 0.7655], ["N", 0.8848, 0.8329, 0.6378], ["Si", 0.1102, 0.6476, 0.8907], ["O", 0.359, 0.6004, 0.8578], ["Si", 0.1335, 0.4028, 0.7042], ["Si", 0.7584, 0.2793, 0.6734], ["O", 0.4905, 0.9035, 0.8228], ["O", 0.6817, 0.5174, 0.803], ["O", 0.6856, 0.4105, 0.8562], ["O", 0.9997, 0.2481, 0.6983], ["O", 0.1226, 0.5095, 0.8861], ["O", 0.9292, 0.3357, 0.7792], ["Si", 0.8615, 0.9914, 0.8235], ["O", 0.2169, 0.3851, 0.9605], ["Si", 0.9983, 0.5672, 0.681], ["Si", 0.0695, 0.4699, 0.7665], ["O", 0.0061, 0.9418, 0.7298], ["O", 0.1148, 0.5186, 0.6862], ["O", 0.2479, 0.7702, 0.905], ["O", 0.717, 0.1612, 0.6981], ["O", 0.361, 0.6578, 0.6485], ["Si", 0.9189, 0.7722, 0.7189], ["Si", 0.6197, 0.5284, 0.9304], ["O", 0.8575, 0.6932, 0.8447], ["O", 0.7628, 0.5567, 0.9488], ["Si", 0.3434, 0.1622, 0.8382], ["Hf", 0.8437, 0.5567, 0.7707], ["Si", 0.805, 0.1739, 0.7855], ["O", 0.7334, 0.3943, 0.7474], ["O", 0.2101, 0.5447, 0.7868], ["O", 0.1249, 0.4274, 0.7382], ["Si", 0.3291, 0.9917, 0.6589], ["O", 0.5323, 0.3172, 0.7088], ["O", 0.9919, 0.6265, 0.9709], ["Si", 0.8015, 0.8447, 0.6661], ["O", 0.3424, 0.512, 0.911], ["O", 0.6338, 0.776, 0.6542], ["Hf", 0.4716, 0.4091, 0.7913], ["Si", 0.2088, 0.8203, 0.7129], ["O", 0.8268, 0.1312, 0.9562], ["N", 0.9538, 0.9651, 0.7965], ["O", 0.3599, 0.4425, 0.7619], ["O", 0.3906, 0.1793, 0.8708], ["O", 0.1903, 0.3197, 0.8718], ["O", 0.6049, 0.265, 0.9627], ["O", 0.1749, 0.0598, 0.8333], ["Hf", 0.0494, 0.1359, 0.8874], ["O", 0.2084, 0.9, 0.7421], ["O", 0.7177, 0.8606, 0.9628], ["O", 0.2498, 0.1494, 0.7177], ["O", 0.1852, 0.8803, 0.6443], ["Si", 0.1104, 0.9814, 0.8029], ["O", 0.981, 0.2324, 0.9126], ["Hf", 0.4058, 0.8499, 0.9313], ["O", 0.805, 0.7637, 0.695], ["Si", 0.5475, 0.072, 0.8236], ["Si", 0.463, 0.1365, 0.9497], ["N", 0.8249, 0.7114, 0.7509], ["O", 0.3402, 0.1511, 0.6534], ["O", 0.1575, 0.8843, 0.9564], ["Si", 0.7637, 0.5284, 0.8338], ["O", 0.6621, 0.6723, 0.9134], ["O", 0.0859, 0.8222, 0.8076], ["O", 0.6601, 0.1615, 0.7973], ["Si", 0.3627, 0.5771, 0.7755], ["O", 0.8523, 0.4277, 0.6898], ["O", 0.1359, 0.0501, 0.911], ["O", 0.2943, 0.7384, 0.7166], ["O", 0.4632, 0.0802, 0.9172], ["N", 0.3212, 0.1526, 0.9586], ["N", 0.0317, 0.7147, 0.703], ["O", 0.0271, 0.5865, 0.7597], ["O", 0.4145, 0.0945, 0.8176], ["O", 0.4503, 0.7132, 0.7548], ["O", 0.9935, 0.5866, 0.6464], ["O", 0.8515, 0.2268, 0.6512], ["O", 0.572, 0.3938, 0.9114], ["Si", 0.6645, 0.0684, 0.7283], ["O", 0.9231, 0.015, 0.8554], ["Si", 0.9525, 0.172, 0.6676], ["O", 0.8287, 0.9499, 0.9126], ["O", 0.4977, 0.5155, 0.9558], ["Si", 0.0059, 0.7082, 0.8328], ["Hf", 0.5843, 0.242, 0.8862], ["O", 0.7427, 0.2358, 0.908], ["Si", 0.676, 0.8152, 0.9007], ["N", 0.7712, 0.062, 0.7556], ["Hf", 0.8018, 0.8831, 0.7677], ["Si", 0.2543, 0.4824, 0.8806], ["Si", 0.8519, 0.989, 0.9478], ["Si", 0.8629, 0.2529, 0.9288], ["O", 0.8541, 0.0074, 0.6732], ["O", 0.6594, 0.2985, 0.6509], ["O", 0.4692, 0.9978, 0.6475], ["O", 0.611, 0.1292, 0.855], ["Si", 0.4465, 0.7556, 0.7212], ["O", 0.372, 0.3097, 0.8245], ["O", 0.1976, 0.0717, 0.7747], ["O", 0.2695, 0.3953, 0.6945], ["O", 0.9709, 0.6069, 0.9104], ["O", 0.5584, 0.8508, 0.9113], ["O", 0.4702, 0.6072, 0.8029], ["Si", 0.157, 0.0266, 0.9453], ["Hf", 0.5173, 0.7511, 0.8359], ["Si", 0.5745, 0.2747, 0.7398], ["O", 0.908, 0.3978, 0.9472], ["O", 0.5596, 0.1209, 0.7399], ["Si", 0.173, 0.026, 0.741], ["O", 0.0811, 0.2166, 0.6457], ["N", 0.3593, 0.6761, 0.9576], ["Si", 0.4772, 0.6385, 0.6647], ["O", 0.3089, 0.9552, 0.6928], ["O", 0.0977, 0.7062, 0.8588], ["O", 0.4615, 0.992, 0.9649], ["O", 0.4744, 0.6562, 0.6995], ["O", 0.4804, 0.4968, 0.6537], ["Hf", 0.3653, 0.2865, 0.6885], ["O", 0.7107, 0.8588, 0.8091], ["Si", 0.906, 0.5455, 0.9421], ["O", 0.8616, 0.1318, 0.814], ["O", 0.5767, 0.909, 0.7162], ["O", 0.6606, 0.8015, 0.8659], ["Si", 0.344, 0.5223, 0.9459]]}, "definitions": "The barrier for holes is the channel's valence edge less the insulator's, and that for electrons is the insulator's conduction edge less the channel's. By our own rule, the glass's valence edge passes over one filled level for every 20 anions, which in oxides usually puts it 0.2 to 0.7 eV under the highest, and with nitrogen can put it further. Its conduction edge passes over up to as many empty levels that are spread over fewer than ten atoms.", "run_times": ["r²SCAN and HSE06 on the channel's crystal (4 atoms): 11 s on 16 vCPUs (Intel Xeon).", "melt, quench and vibrations of the glass with PET-MAD, 6 runs (116 atoms): 3,209 to 3,481 s each on 4 vCPUs (AMD EPYC).", "r²SCAN relaxation of the glass in the DFT code, 6 runs (116 atoms): 228 to 942 s each on 16 vCPUs (AMD EPYC, Intel Xeon).", "levels of the glass in the DFT code, once with HSE06 and twice with dielectric-dependent PBE0, 6 runs (116 atoms): 462 to 1,252 s each on 16 vCPUs (AMD EPYC, Intel Xeon).", "melt and quench of the insulator on the channel with PET-MAD, 10 runs (293 atoms): 1,314 to 7,135 s each on 16 vCPUs (AMD EPYC, Intel Xeon).", "r²SCAN relaxation of the stack in the DFT code, 10 runs (383 atoms): 347 to 635 s each on 16 vCPUs (AMD EPYC, Intel Xeon)."]}